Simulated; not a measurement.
{"property": "capture of carriers at a defect's level", "host": "crystalline InGaZnO₄, with Ga and Zn ordered in rows", "formula": "InGaZnO4", "space_group": "P2/m", "defect": "Li on a site of Zn next to N on a site of O", "symbol": "Li_Zn–N_O", "level": "(+2/+1)", "lies_on": "site 3 of O's 4 kinds (2 Ga and 2 Zn at a mean 2.03 Å in the crystal)", "method": "Every value is calculated by DFT, and not measured, in our plane-wave PAW DFT code. Each is under its method's name: the screened hybrid HSE06; DD-r²SCAN, which is r²SCAN with a share of 1/ε∞ = 0.247 of unscreened exact exchange; the middle-range hybrid HISS; or plain r²SCAN, whose gap is too narrow. The cell has 168 sites, on r²SCAN's lattice, with one mean-value k-point and smooth cutoffs centred on 510 eV (HSE06 and HISS) and 540 eV (DD-r²SCAN and r²SCAN). Each charge's start came from a search of many sites, shapes and spins in r²SCAN and HSE06, on an earlier build. HSE06 relaxed those starts. To find two states that a downhill path joins, one charge's structure is then given the other charge and relaxed. Each method relaxed both states at those spins, and followed each along the line through the minima, with closed shells kept unpolarised. Lower electronic states were searched for at both minima's structures, and not at the other points. The points take a looser SCF tolerance than the default, which moved a test's energy by under 0.2 meV. Where the carrier leaves its orbital on the defect, the difference of the two curves is extended as a straight line. Levels have Kumagai and Oba's correction (Phys. Rev. B 89, 195205), and count from that method's own band edges. The ions beyond the cell are added, as a second vibration that a point charge displaces, to the relaxation energies, Huang–Rhys factors, light, barriers and cross-sections. Cross-sections follow Alkauskas, Yan and Van de Walle (Phys. Rev. B 90, 075202), on each method's anharmonic curves. All take HSE06's electron–phonon coupling with the bands within 26 meV of the edge, uncorrected for the cell's charge, and a point charge's Sommerfeld factor at HSE06's harmonic mean mass. That analysis is by our own code. There is no spin–orbit coupling, dispersion term, vibrational entropy or narrowing of the gap by vibrations.", "lab_check": {"result": "This kind missed most of the marks that were set before it was compared with measurements. Only its levels passed. The figures are HSE06's, mostly for Si, Ge and GaN, and no gate oxide or silicon nitride was checked.", "levels": "Passed in HSE06 and DD-r²SCAN, and missed in the other two. 55 of 57 were found, and missed by 0.13 eV on average (10% of the gap), and by up to 0.67. DD-r²SCAN's missed by 0.13, HISS's by 0.18 and r²SCAN's by 0.28. Differences within a host missed by 0.14 eV, which is 90% of their mean size, though those over 0.2 eV had the right sign in 93% of pairs. The only three in oxides (Ga₂O₃ and ZnO) were all about 0.4 eV too shallow (34 to 71% of their depth). HSE06's gaps of GaN and AlN are 8% too narrow, and the other hybrids' 5 to 16% too wide. Oxides' gaps may be further off.", "relaxation_energies": "Missed. 20 were too large by 0.17 eV on average (53% of the measured mean), as an offset and not a factor, and the other hybrids' were larger still. In GaN about 0.07 eV of that comes from how the measured ones are defined. Changes within a host were good to 28%, and those over 0.1 eV had the right sign in 96% of pairs. Ten phonon energies were 37% too low, largely as they leave out the ions beyond the cell.", "light": "Missed. All 16 energies were too low, by 0.45 eV on average (17%; DD-r²SCAN's missed by 12% and HISS's by 11%) and by up to 1.3 in ZnO, though changes over 0.2 eV within a host all had the right sign. Ten widths in GaN were within 11% on average, but their order was unreliable.", "cross_sections": "Missed badly. 30 of 44 got a value. The 16 that release under three times their relaxation energy were off by a median factor of 10, and by up to 10⁵. The other 14 were off by a median factor of about 6,000, and by up to 10¹⁰ or more, nearly all too low, as were all 7 at attractive centres.", "barriers": "Missed. The cross-sections' own had a value for only 11, which missed by 0.02 eV on average, or as much as their size. Of the 16 classical barriers on the curves, 8 were under 0.1 eV, and the rest were 0.12 to 2.3 eV. So a high barrier or a small cross-section here doesn't show that the real capture is slow."}, "known_error": "A random sample, of 69 levels of 25 defects, was repeated in HSE06 in a cell about twice as large, at one k-point. In gaps over 2 eV the levels moved by 0.3% of the gap on average, the relaxation energies by 1.5% of their mean and the barriers by 5% of theirs. In narrower gaps those were 1.3%, 7% and 27%, the last mostly in a few cases. Cross-sections typically moved under twofold, but at worst by over 10⁵ (in Ge). By the later, fuller set of those repeats, about one in nine distances between the minima, and one in seven Huang–Rhys factors, moved by 10% or more. Searching 26 crossings in all coordinates changed their barriers by about 20% of their mean, and lowered 5 by over 0.1 eV. In a small cell, VASP's HSE06 repeated 172 sums of the two relaxation energies to 0.3% of their mean in the wider gaps, and to 0.5% in the narrower. In one more it ended in another electronic state, and was 55% higher. A barrier that rests on an extended curve is rough. Searching 61 defects again, with three times the random moves, found a lower state at 7 of their 183 stable charges (4%).", "definitions": "Q is the mass-weighted distance along the straight line from the higher charge's minimum (x = 0) to the lower's (x = 1). A charge's relaxation energy is its energy at the other's structure above its own minimum. Its phonon energy is from the cell's curvature along Q about that minimum, and its Huang–Rhys factor counts the phonons in its relaxation. A barrier on the curves is the least classical energy at which the two states meet, with the carrier at its band's edge. Tunnelling or a crossing off the line can make a real activation energy far lower, and a repulsive centre's field adds to it. Marcus's is (released − λ)²/4λ, for the mean relaxation energy λ, where the two are within twofold. A capture is inverted if it releases more than the final charge's relaxation energy. Light's energies are vertical ones, between the level and that band's edge. They're given where they lie in the gap and both charges keep the carrier on the defect, and don't show that it glows. A width is at half height, for a Gaussian. It takes one vibration along the line for all those in the cell, and so is narrower than they would give wherever soft and stiff ones both take part. A cross-section is for direct capture by many phonons alone, into one final structure, and is the coefficient over √(3kT/m), with the density-of-states mass. It leaves out capture through excited or hydrogen-like states, other vibrations, Auger capture and light, so a real one can be far larger. The carrier is taken to be in its band, though many oxides trap holes by themselves. A host's atom between the sites, with an empty site beside it, has sometimes just swung aside by about 1 Å, with its bonds whole. A small v is a vacancy.", "notes_with_values_in_HSE06_unless_they_name_another_method": ["Some of these results are doubtful; see the notes after them."], "band_gap_eV": {"HSE06": 3.02, "DD-r²SCAN": 4.08, "HISS": 4.04, "r²SCAN": 1.79}, "level_above_valence_band_eV": {"HSE06": 0.85, "DD-r²SCAN": 1.5, "HISS": 1.45, "r²SCAN": -0.06}, "distance_between_the_minima_u½Å": {"HSE06": 4.4, "DD-r²SCAN": 4.64, "HISS": 4.67, "r²SCAN": 4.61}, "longest_move_of_an_atom_Å": {"HSE06": 0.35, "DD-r²SCAN": 0.39, "HISS": 0.41, "r²SCAN": 0.43}, "part_of_each_relaxation_energy_from_ions_beyond_the_cell_eV": 0.26, "states": [{"charge": 2, "net_spin_μB": 2, "structure_in_HSE06": "One Li lies on a 5-fold site of Zn, with 4 O at 1.86 to 2.09 Å. One N lies 0.81 Å from a 4-fold site of O, with 1 O at 1.23 Å, 1 Ga at 2.04 Å and 1 Zn at 2.32 Å. Those two atoms are 3.17 Å apart. Of the host's other atoms, these have drawn apart: O–In from 2.23 to 3.14 Å.", "relaxation_is_a_rough_one_from_an_extended_curve_in": "r²SCAN", "relaxation_energy_eV": {"HSE06": 1.28, "DD-r²SCAN": 1.46, "HISS": 1.57, "r²SCAN": 0.99}, "phonon_energy_meV": {"HSE06": 22, "DD-r²SCAN": 22, "HISS": 22, "r²SCAN": 19}, "Huang_Rhys_factor": {"HSE06": 50.0, "DD-r²SCAN": 58.0, "HISS": 62.0, "r²SCAN": 43.0}}, {"charge": 1, "net_spin_μB": 1, "structure_in_HSE06": "One Li lies on a 5-fold site of Zn, with 4 O at 1.85 to 2.06 Å. One N lies 0.67 Å from a 4-fold site of O, with 1 O at 1.34 Å and 2 Ga at 1.90 to 2.10 Å. Those two atoms are 3.10 Å apart. Of the host's other atoms, these have drawn apart: O–In from 2.23 to 3.07 Å.", "relaxation_energy_eV": {"HSE06": 1.57, "DD-r²SCAN": 1.65, "HISS": 1.7, "r²SCAN": 1.35}, "phonon_energy_meV": {"HSE06": 27, "DD-r²SCAN": 29, "HISS": 30, "r²SCAN": 24}, "Huang_Rhys_factor": {"HSE06": 51.0, "DD-r²SCAN": 52.0, "HISS": 52.0, "r²SCAN": 49.0}}], "electron_capture": {"reaction": "Li_Zn–N_O(+2) + e⁻ → Li_Zn–N_O(+1)", "centre": "attractive", "energy_released_eV": {"HSE06": 2.16, "DD-r²SCAN": 2.58, "HISS": 2.59, "r²SCAN": 1.85}, "barrier_rests_on_an_extended_curve_in": "r²SCAN", "barrier_on_the_curves_eV": {"HSE06": 0.06, "r²SCAN": 0.05}, "Marcus's_barrier_eV": {"HSE06": 0.1, "DD-r²SCAN": 0.17, "HISS": 0.14, "r²SCAN": 0.1}, "emitted_light_eV": {"HSE06": 0.59, "DD-r²SCAN": 0.93, "HISS": 0.89, "r²SCAN": 0.5}, "its_width_at_0_K_eV": {"DD-r²SCAN": 0.5, "HISS": 0.5}, "absorbed_light_that_frees_the_carrier_eV": {"DD-r²SCAN": 4.04}, "doubts_on_the_cross_section": "With the coupling at Li_Zn–N_O(+2) instead, HSE06 gives 4.8e-16 cm².", "direct_multiphonon_cross_section_at_300_K_cm²": {"HSE06": 1.2e-14, "DD-r²SCAN": 7.8e-16, "HISS": 1.2e-15, "r²SCAN": 1.9e-14}, "its_range_among_the_hybrids_in_decades": 1.2, "in_HSE06": {"coupling_eV_per_u½Å": 0.015, "coupling_taken_at": "Li_Zn–N_O(+1)", "Sommerfeld_factor_at_300_K": 14.0, "coefficient_at_300_K_cm³_per_s": 2.7e-07, "cross_section_cm²": {"150 K": 1.1e-14, "450 K": 1.2e-14}, "its_activation_energy_near_300_K_eV": 0.0}}, "hole_capture": {"reaction": "Li_Zn–N_O(+1) + h⁺ → Li_Zn–N_O(+2)", "centre": "repulsive", "energy_released_eV": {"HSE06": 0.85, "DD-r²SCAN": 1.5, "HISS": 1.45, "r²SCAN": -0.06}, "barrier_rests_on_an_extended_curve_in": "r²SCAN", "barrier_on_the_curves_eV": {"HSE06": 0.05, "DD-r²SCAN": 0.0, "HISS": 0.0}, "Marcus's_barrier_eV": {"HSE06": 0.06, "DD-r²SCAN": 0.0, "HISS": 0.01, "r²SCAN": 0.32}, "absorbed_light_that_frees_the_carrier_eV": {"HSE06": 2.43, "DD-r²SCAN": 3.15, "HISS": 3.16, "r²SCAN": 1.29}, "direct_multiphonon_cross_section_at_300_K_cm²": {"HSE06": 4.3e-19, "DD-r²SCAN": 3.5e-18, "HISS": 2.9e-18, "r²SCAN": 8.9e-24}, "its_range_among_the_hybrids_in_decades": 0.9, "in_HSE06": {"coupling_eV_per_u½Å": 0.0089, "coupling_taken_at": "Li_Zn–N_O(+2)", "Sommerfeld_factor_at_300_K": 0.00055, "coefficient_at_300_K_cm³_per_s": 3.5e-12, "cross_section_cm²": {"150 K": 2.3e-20, "450 K": 1.7e-18}, "its_activation_energy_near_300_K_eV": 0.1}}, "agreement_between_methods": {"the_level_lies": {"in the gap's lower half": "HSE06, DD-r²SCAN and HISS", "outside the gap": "r²SCAN"}, "the_lower_barrier_on_the_curves_is": {"neither, within 0.05 eV or both too high": "HSE06", "the hole's": "DD-r²SCAN and HISS", "the electron's": "r²SCAN"}, "the_electron's_capture_is": {"inverted": "HSE06, DD-r²SCAN, HISS and r²SCAN"}, "the_hole's_capture_is": {"not inverted": "HSE06, HISS and r²SCAN", "inverted": "DD-r²SCAN"}, "range_of_λ_among_the_hybrids_as_percent_of_its_mean": 14}, "atoms_in_HSE06": {"orbital_that_takes_the_carrier": "By Löwdin's projections at x = 0.5 and one k-point, which can make like atoms differ, it has 39% on N1 (mostly p) and 30% on O1 (mostly p), and 1% on the half of the atoms that is furthest from the defect.", "bonds_and_near_distances_that_change_most_Å_from_+2_to_+1": ["Ga2–N1 2.567 → 2.099", "Ga3–O8 2.793 → 2.333", "Ga1–N1 2.040 → 1.897", "O1–In1 2.289 → 2.158", "O1–N1 1.234 → 1.337", "Ga2–O3 1.973 → 2.061"], "columns": "atom | place at x = 0, in Å from the defect's middle | move to x = 1, in Å | moments at x = 0 and 1, in μB | Bader charges likewise", "nearest_atoms": ["Li1 | -0.23 0.17 -1.56 | 0.02 0.00 -0.03 | 0.00 0.00 | 0.90 0.89", "N1 | 0.23 -0.17 1.56 | 0.03 0.26 -0.08 | 0.95 0.46 | -0.18 -0.60", "O1 | 0.73 -0.46 2.65 | 0.04 0.18 0.01 | 0.66 0.36 | -0.61 -0.73", "O2 | -0.21 0.15 -3.42 | -0.01 0.01 -0.02 | 0.00 0.00 | -1.34 -1.34", "O3 | -0.13 1.99 -0.76 | 0.00 -0.02 -0.07 | 0.01 0.01 | -1.35 -1.36", "O4 | -1.86 -0.80 -0.97 | 0.01 0.01 -0.02 | 0.01 0.01 | -1.36 -1.36", "Ga1 | 1.86 -0.98 0.64 | -0.20 0.10 -0.01 | 0.08 0.02 | 1.91 1.91", "O5 | 1.61 -0.75 -1.14 | -0.03 -0.02 -0.07 | 0.02 0.00 | -1.34 -1.37", "Zn1 | -1.96 -0.86 1.24 | 0.06 0.05 -0.01 | 0.06 0.05 | 1.34 1.34", "Ga2 | -0.17 2.34 1.18 | 0.01 -0.21 0.04 | 0.04 0.03 | 1.94 1.94", "O6 | -1.85 -0.70 3.24 | -0.03 -0.01 -0.02 | 0.04 0.02 | -1.29 -1.30", "O7 | -0.23 2.10 3.06 | -0.01 0.09 0.10 | 0.03 0.00 | -1.31 -1.32", "O8 | 3.13 0.11 1.21 | 0.02 0.02 -0.34 | 0.01 0.00 | -1.32 -1.33", "In1 | -0.36 0.27 4.53 | 0.03 0.03 -0.10 | 0.03 0.01 | 1.98 1.98", "Ga3 | 3.18 0.22 -1.58 | 0.01 -0.01 0.12 | 0.00 0.00 | 1.96 1.98"]}, "curves_in_HSE06": {"columns": "x | Q in u½Å | the cell's energy in eV above its own minimum, of Li_Zn–N_O(+2) | of Li_Zn–N_O(+1). Brackets mark a point that the curve leaves out, as one charge's electrons are changing their state there or before it, and a dash one that wasn't obtained.", "points": ["-1.42 | -6.23 | 2.616 | –", "-1.06 | -4.67 | 1.415 | –", "-0.71 | -3.13 | 0.613 | (3.071)", "-0.36 | -1.57 | 0.149 | 2.276", "0.00 | 0.00 | 0.000 | 1.309", "0.25 | 1.10 | 0.069 | 0.775", "0.50 | 2.20 | 0.272 | 0.367", "0.75 | 3.30 | 0.598 | 0.099", "1.00 | 4.40 | 1.024 | 0.000", "1.30 | 5.73 | (1.376) | 0.180", "1.54 | 6.78 | – | 0.642", "1.77 | 7.77 | – | 1.450", "1.98 | 8.69 | – | 2.662"]}, "host_crystal": {"primitive_cell_Å": ["6.6346 0.0248 0.0275", "-1.6479 2.8543 0.0000", "1.6985 0.9806 8.6074"], "supercell_matrix": [[-2, -3, 1], [0, 3, -1], [-1, -3, -1]], "nearest_image_Å": 13.2, "means_over_directions_in_r²SCAN": {"optical_permittivity": 4.05, "static_permittivity": 11.9, "mean_longitudinal_optical_phonon_meV": 70}, "masses_of_one_band_and_valley_in_HSE06": {"electron": {"density_of_states": 0.25, "harmonic_mean": 0.25}, "hole": {"density_of_states": 2.1, "harmonic_mean": 1.7}}}, "notes_on_the_results": {"notes_with_values_in_HSE06_unless_they_name_another_method": ["This Li_Zn–N_O(+2) lies 0.13 eV above the lowest that was found at that charge, and so is metastable. The level between the two charges' lowest states is at 0.98 eV from the valence band's edge.", "Li_Zn–N_O(+2) is never the lowest charge (a negative U), by at least 0.32 eV: +3 and -1 are equal at 1.29 eV from the valence band's edge, though their lowest states and its own aren't all on one kind of site.", "Li_Zn–N_O(+1) is never the lowest charge (a negative U), by at least 0.00 eV: +3 and -1 are equal at 1.29 eV from the valence band's edge, though their lowest states and its own aren't all on one kind of site.", "In r²SCAN the level lies outside the gap, so one of the two charges would give up its carrier to a band."]}, "run_times": ["HSE06 relaxation and search for lower electronic states in our DFT code, 4 runs (168 atoms): 29 to 73 s each on one H100.", "HSE06 in our DFT code: both charges' relaxations, the points of both curves, and the searches for lower electronic states (168 atoms): 275 s on one H100.", "HSE06 relaxation of the perfect supercell, and band edges in the primitive cell, in our DFT code (168 atoms): 20 s on one H200.", "HSE06 electron–phonon couplings with the band edges in our DFT code (168 atoms): 205 s on one H100.", "DD-r²SCAN in our DFT code: both charges' relaxations, the points of both curves, and the searches for lower electronic states (168 atoms): 343 s on one H100.", "DD-r²SCAN relaxation of the perfect supercell, and band edges in the primitive cell, in our DFT code (168 atoms): 27 s on one H200.", "HISS in our DFT code: both charges' relaxations, the points of both curves, and the searches for lower electronic states (168 atoms): 343 s on one H100.", "HISS relaxation of the perfect supercell, and band edges in the primitive cell, in our DFT code (168 atoms): 41 s on one H200.", "r²SCAN in our DFT code: both charges' relaxations, the points of both curves, and the searches for lower electronic states (168 atoms): 1,469 s on 32 vCPUs (AMD EPYC 9755).", "r²SCAN relaxation of the perfect supercell, and band edges in the primitive cell, in our DFT code (168 atoms): 18 s on 32 vCPUs (AMD EPYC)."]}